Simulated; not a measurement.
{"formula": "CaNi4SbAs2", "space_group": "P4/mmm", "property": "orbital make-up of the electronic states", "method": {"name": "r²SCAN, with Löwdin's projections of the states", "program": "our DFT code", "known_error": "In our tests on 61 crystals, our DFT code and VASP agreed within 0.05 eV on a centre and 1 point on a share nine times in ten, but another choice of orbitals often changes a share by 10 to 60% of itself, and typically moves a centre by 0.1 eV, or by 0.3 for an early metal's d and 0.7 for a metal's p."}, "notes": ["Our DFT code projects the states on free atoms' orbitals, made orthogonal by Löwdin's method, and our own script averages over energy, so counts and shares are approximate.", "A shell's centre is the mean energy of the middle 80% of its filled states, over all its element's atoms, and its marks are the means around their 10% and 90% points. Its count includes its share of the bonds, so a formally empty shell has one too.", "Energies are from the Fermi level, and states are counted down to −12 eV, or −17 for Sb 5s, Sb 5p, As 4s and As 4p. A shell may have gaps between its marks, so its centre is a mean and needn't be a level. Weight in a distant band can pull a mark far out, and the centre too.", "Densities of states are of both spins, and are converged to about 5%, except beside narrow peaks and in dips. Those at the Fermi level are averaged over about 0.1 eV, so beside a steep edge they take in its tail.", "The rest of the states lies in shells that aren't named, such as most elements' outer s, or in no orbital, as between the atoms. Most metals' empty p shells aren't projected on, so their neighbours' counts and shares take in part of that weight.", "The empty d shell of Ca is projected on for the shares, and not for the counts.", "The d shell of Ca is wide enough to take in part of the neighbours' states, so its weight at the Fermi level can be too high.", "These states are calculated without spin–orbit coupling, which would split Sb 5p."], "values": {"filled_shells": {"Ni 3d": {"electrons_per_atom": 9.0, "centre_eV": -1.97, "lower_mark_eV": -3.7, "upper_mark_eV": -0.8}, "Sb 5s": {"electrons_per_atom": 1.6, "centre_eV": -10.65, "lower_mark_eV": -11.5, "upper_mark_eV": -6.2}, "Sb 5p": {"electrons_per_atom": 3.7, "centre_eV": -4.48, "lower_mark_eV": -6.2, "upper_mark_eV": -2.1}, "As 4s": {"electrons_per_atom": 1.7, "centre_eV": -12.09, "lower_mark_eV": -13.3, "upper_mark_eV": -7.7}, "As 4p": {"electrons_per_atom": 4.0, "centre_eV": -4.35, "lower_mark_eV": -6.3, "upper_mark_eV": -1.2}}, "states_at_the_fermi_level_per_eV_per_atom": 0.62, "mean_states_per_eV_per_atom_in_ranges_from_the_fermi_level": {"−1.5 to 0 eV": 1.01, "−0.3 to 0 eV": 0.73, "0 to 0.3 eV": 0.48, "0 to 1.5 eV": 0.38}, "shares_at_the_fermi_level_percent": {"Ni 3d": 62, "As 4p": 16, "Sb 5p": 8, "Ca 3d": 6, "As 4s": 2, "Sb 5s": 1, "the rest": 6}, "states_at_the_fermi_level_per_eV_per_atom_of_its_element": {"Ca 3d": 0.31, "Ni 3d": 0.76, "Sb 5s": 0.036, "Sb 5p": 0.4, "As 4s": 0.04, "As 4p": 0.39}}, "structure": {"cell": {"a": 4.096, "c": 7.718}, "sites": [["Ca", "1a", 0, 0, 0], ["Ni", "4i", 0, 0.5, 0.3099], ["Sb", "1b", 0, 0, 0.5], ["As", "2h", 0.5, 0.5, 0.1686]], "relaxed_in": "r²SCAN", "starting_structure": "a calculated one from the Alexandria database"}, "ground_state": {"method": "r²SCAN", "program": "our DFT code", "energy_above_hull_meV_per_atom": 85, "magnetic_order": "none"}, "notes_on_the_results": {"notes": ["Within 1.5 eV of the Fermi level the density of states, per eV and atom and averaged over about 0.1 eV, is highest (2.92) at the lower end of that range. Within 1.5 eV of the Fermi level it is lowest (0.30) at +1.10 eV."]}, "run_times": {"this_property": ["Our DFT code, r²SCAN single point with density of states, 2 runs (8 atoms, 405 k-points, 2,304-point k-mesh for the density of states): 10 to 19 s each on 16 vCPUs.", "Of these, the runs added for the analysis of the shells (methods run: r²SCAN) used 5.1 vCPU-minutes.", "Of these, the runs added for the analysis of the Fermi level (methods run: r²SCAN) used 2.7 vCPU-minutes.", "A calculation may also rest on runs that weren't added for it."]}}